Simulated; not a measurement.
{"series": "Ions by the loss of Cl from SiClₙ, in the gas", "what_changes": "the number of Cl ligands, n", "about": "These values are gathered from the members' own records, and the series may have further members that aren't given here. A pair of members is compared in the methods that have both. The methods disagree on it if two put it in opposite orders, each by more than any stated margin, and it's otherwise too close to tell if one is within that margin. Signs are counted likewise. A percentage is null where the mean size is within the margin. Agreement between methods doesn't show that they're right.", "quantities": [{"quantity": "the threshold at 0 K of dissociative attachment, with the electron on what is lost, in eV", "methods_and_checks": ["A threshold is the least energy that an electron has to bring for the parts at rest, with no barrier or resonance calculated, and a negative one means that the step gives out energy. Single points in PySCF, in a triple-zeta basis with diffuse functions (quadruple zeta for CCSD(T)), on ωB97X-D3(BJ) structures, with a shared spin–orbit shift and, unless the value is vertical, zero-point energy. A member may never have been made. Each ion has the lowest form that any start reached. Other isomers weren't searched for, and may lie lower. Thresholds of attachment aren't checked against measurements."], "members": [{"member": "e⁻ + SiCl → Si + Cl⁻", "ωB97M-V": 0.88, "PBE0-D3(BJ)": 0.9, "r²SCAN-D4": 0.88, "B2GP-PLYP-D3(BJ)": 0.82, "CCSD(T)": 0.8}, {"member": "e⁻ + SiCl2 → SiCl + Cl⁻", "ωB97M-V": 0.96, "PBE0-D3(BJ)": 0.88, "r²SCAN-D4": 0.86, "B2GP-PLYP-D3(BJ)": 0.87, "CCSD(T)": 0.89}, {"member": "e⁻ + SiCl3 → SiCl2 + Cl⁻", "ωB97M-V": -0.88, "PBE0-D3(BJ)": -0.53, "r²SCAN-D4": -0.43, "B2GP-PLYP-D3(BJ)": -0.67, "CCSD(T)": -0.75}, {"member": "e⁻ + SiCl4 → SiCl3 + Cl⁻", "ωB97M-V": 1.15, "PBE0-D3(BJ)": 1.03, "r²SCAN-D4": 0.96, "B2GP-PLYP-D3(BJ)": 1.08, "CCSD(T)": 1.16}], "agreement": {"margin": 0.05, "all methods": {"on_each_member's_sign": {"agree": 4, "disagree": 0}, "on_each_pair's_order": {"agree": 5, "disagree": 0, "too_close_to_tell": 1}}, "PBE0-D3(BJ) against ωB97M-V": {"on_each_member's_sign": {"agree": 4, "disagree": 0}, "on_each_pair's_order": {"agree": 5, "disagree": 0, "too_close_to_tell": 1}, "mean_difference": 0.0425, "mean_absolute_difference_as_percent_of_the_mean_size": 14.7, "mean_absolute_difference_in_changes_between_members_as_percent_of_their_mean_size": 24.5}, "r²SCAN-D4 against ωB97M-V": {"on_each_member's_sign": {"agree": 4, "disagree": 0}, "on_each_pair's_order": {"agree": 5, "disagree": 0, "too_close_to_tell": 1}, "mean_difference": 0.04, "mean_absolute_difference_as_percent_of_the_mean_size": 19.1, "mean_absolute_difference_in_changes_between_members_as_percent_of_their_mean_size": 32.7}, "B2GP-PLYP-D3(BJ) against ωB97M-V": {"on_each_member's_sign": {"agree": 4, "disagree": 0}, "on_each_pair's_order": {"agree": 5, "disagree": 0, "too_close_to_tell": 1}, "mean_difference": -0.0025, "mean_absolute_difference_as_percent_of_the_mean_size": 11.1, "mean_absolute_difference_in_changes_between_members_as_percent_of_their_mean_size": 14.7}, "CCSD(T) against ωB97M-V": {"on_each_member's_sign": {"agree": 4, "disagree": 0}, "on_each_pair's_order": {"agree": 6, "disagree": 0}, "mean_difference": -0.0025, "mean_absolute_difference_as_percent_of_the_mean_size": 7.5, "mean_absolute_difference_in_changes_between_members_as_percent_of_their_mean_size": 11.5}}}, {"quantity": "the threshold at 0 K of dissociative ionisation, in eV", "methods_and_checks": ["A threshold is the least energy that an electron has to bring for the parts at rest, with no barrier or resonance calculated, and a negative one means that the step gives out energy. Single points in PySCF, in a triple-zeta basis with diffuse functions (quadruple zeta for CCSD(T)), on ωB97X-D3(BJ) structures, with a shared spin–orbit shift and, unless the value is vertical, zero-point energy. A member may never have been made. Each ion has the lowest form that any start reached. Other isomers weren't searched for, and may lie lower. The check that follows covers only the members that are marked as within it. On 16 measured thresholds of dissociative ionisation (of halomethanes, three hydrides and three carbonyls), ωB97M-V is off by a mean of 0.25 eV (2.1%), which passes the limit of 3% that was set beforehand, as do its trends."], "members": [{"member": "e⁻ + SiCl → Si⁺ + Cl + 2 e⁻", "ωB97M-V": 12.36, "PBE0-D3(BJ)": 12.61, "r²SCAN-D4": 12.74, "B2GP-PLYP-D3(BJ)": 12.33, "CCSD(T)": 12.44}, {"member": "e⁻ + SiCl2 → SiCl⁺ + Cl + 2 e⁻", "ωB97M-V": 11.66, "PBE0-D3(BJ)": 11.85, "r²SCAN-D4": 11.92, "B2GP-PLYP-D3(BJ)": 11.66, "CCSD(T)": 11.71}, {"member": "e⁻ + SiCl3 → SiCl2⁺ + Cl + 2 e⁻", "ωB97M-V": 12.33, "PBE0-D3(BJ)": 12.45, "r²SCAN-D4": 12.47, "B2GP-PLYP-D3(BJ)": 12.33, "CCSD(T)": 12.4}, {"member": "e⁻ + SiCl4 → SiCl3⁺ + Cl + 2 e⁻", "ωB97M-V": 12.49, "PBE0-D3(BJ)": 12.5, "r²SCAN-D4": 12.51, "B2GP-PLYP-D3(BJ)": 12.43, "CCSD(T)": 12.52}], "agreement": {"margin": 0.05, "all methods": {"on_each_member's_sign": {"agree": 4, "disagree": 0}, "on_each_pair's_order": {"agree": 3, "disagree": 1, "too_close_to_tell": 2}}, "PBE0-D3(BJ) against ωB97M-V": {"on_each_member's_sign": {"agree": 4, "disagree": 0}, "on_each_pair's_order": {"agree": 3, "disagree": 1, "too_close_to_tell": 2}, "mean_difference": 0.142, "mean_absolute_difference_as_percent_of_the_mean_size": 1.2, "mean_absolute_difference_in_changes_between_members_as_percent_of_their_mean_size": 31.3}, "r²SCAN-D4 against ωB97M-V": {"on_each_member's_sign": {"agree": 4, "disagree": 0}, "on_each_pair's_order": {"agree": 3, "disagree": 1, "too_close_to_tell": 2}, "mean_difference": 0.2, "mean_absolute_difference_as_percent_of_the_mean_size": 1.6, "mean_absolute_difference_in_changes_between_members_as_percent_of_their_mean_size": 47.6}, "B2GP-PLYP-D3(BJ) against ωB97M-V": {"on_each_member's_sign": {"agree": 4, "disagree": 0}, "on_each_pair's_order": {"agree": 5, "disagree": 0, "too_close_to_tell": 1}, "mean_difference": -0.0225, "mean_absolute_difference_as_percent_of_the_mean_size": 0.2, "mean_absolute_difference_in_changes_between_members_as_percent_of_their_mean_size": 8.3}, "CCSD(T) against ωB97M-V": {"on_each_member's_sign": {"agree": 4, "disagree": 0}, "on_each_pair's_order": {"agree": 5, "disagree": 0, "too_close_to_tell": 1}, "mean_difference": 0.0575, "mean_absolute_difference_as_percent_of_the_mean_size": 0.5, "mean_absolute_difference_in_changes_between_members_as_percent_of_their_mean_size": 6.7}}}, {"quantity": "the threshold at 0 K of dissociative attachment, with the electron on what remains, in eV", "methods_and_checks": ["A threshold is the least energy that an electron has to bring for the parts at rest, with no barrier or resonance calculated, and a negative one means that the step gives out energy. Single points in PySCF, in a triple-zeta basis with diffuse functions (quadruple zeta for CCSD(T)), on ωB97X-D3(BJ) structures, with a shared spin–orbit shift and, unless the value is vertical, zero-point energy. A member may never have been made. Each ion has the lowest form that any start reached. Other isomers weren't searched for, and may lie lower. Thresholds of attachment aren't checked against measurements."], "members": [{"member": "e⁻ + SiCl → Si⁻ + Cl", "ωB97M-V": 3.19, "PBE0-D3(BJ)": 2.97, "r²SCAN-D4": 2.92, "B2GP-PLYP-D3(BJ)": 3.08, "CCSD(T)": 2.92}, {"member": "e⁻ + SiCl2 → SiCl⁻ + Cl", "ωB97M-V": 3.43, "PBE0-D3(BJ)": 3.1, "r²SCAN-D4": 3.07, "B2GP-PLYP-D3(BJ)": 3.22, "CCSD(T)": 3.18}, {"member": "e⁻ + SiCl3 → SiCl2⁻ + Cl", "ωB97M-V": 1.63, "PBE0-D3(BJ)": 1.69, "r²SCAN-D4": 1.79, "B2GP-PLYP-D3(BJ)": 1.67, "CCSD(T)": 1.61}, {"member": "e⁻ + SiCl4 → SiCl3⁻ + Cl", "ωB97M-V": 1.71, "PBE0-D3(BJ)": 1.76, "r²SCAN-D4": 1.84, "B2GP-PLYP-D3(BJ)": 1.75, "CCSD(T)": 1.77}], "agreement": {"margin": 0.05, "all methods": {"on_each_member's_sign": {"agree": 4, "disagree": 0}, "on_each_pair's_order": {"agree": 5, "disagree": 0, "too_close_to_tell": 1}}, "PBE0-D3(BJ) against ωB97M-V": {"on_each_member's_sign": {"agree": 4, "disagree": 0}, "on_each_pair's_order": {"agree": 6, "disagree": 0}, "mean_difference": -0.11, "mean_absolute_difference_as_percent_of_the_mean_size": 6.6, "mean_absolute_difference_in_changes_between_members_as_percent_of_their_mean_size": 20.9}, "r²SCAN-D4 against ωB97M-V": {"on_each_member's_sign": {"agree": 4, "disagree": 0}, "on_each_pair's_order": {"agree": 5, "disagree": 0, "too_close_to_tell": 1}, "mean_difference": -0.085, "mean_absolute_difference_as_percent_of_the_mean_size": 9.2, "mean_absolute_difference_in_changes_between_members_as_percent_of_their_mean_size": 28.5}, "B2GP-PLYP-D3(BJ) against ωB97M-V": {"on_each_member's_sign": {"agree": 4, "disagree": 0}, "on_each_pair's_order": {"agree": 6, "disagree": 0}, "mean_difference": -0.06, "mean_absolute_difference_as_percent_of_the_mean_size": 4.0, "mean_absolute_difference_in_changes_between_members_as_percent_of_their_mean_size": 13.1}, "CCSD(T) against ωB97M-V": {"on_each_member's_sign": {"agree": 4, "disagree": 0}, "on_each_pair's_order": {"agree": 6, "disagree": 0}, "mean_difference": -0.12, "mean_absolute_difference_as_percent_of_the_mean_size": 6.0, "mean_absolute_difference_in_changes_between_members_as_percent_of_their_mean_size": 17.7}}}]}